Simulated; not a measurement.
{"formula": "CuGaO2", "space_group": "R-3m", "property": "relaxed structure and ground state", "method": {"name": "r²SCAN+rVV10", "program": "dft", "in_general": "The crystal is relaxed with density functional theory in a plane-wave PAW code, using r²SCAN+rVV10, with spin. That is r²SCAN, a meta-GGA functional, with the nonlocal rVV10 term for dispersion forces. DFT starts from a learned potential's guess (PET-MAD or PET-OMat) where that lies near the starting structure, and from the starting structure too where the guess goes far. A few collinear magnetic orders are tried wherever a moment survives, and the relaxation keeps the starting symmetry unless such an order lowers it. All this is at 0 K, for perfectly ordered crystals, without zero-point energy, spin–orbit coupling or a Hubbard U.", "caveats": ["r²SCAN binds monovalent Cu in oxides too weakly against divalent Cu and the metal, by about 0.1 eV for each Cu atom in our test against measurement. So it makes Cu₂O unstable against CuO and Cu, though the real one is stable."]}, "notes": ["r²SCAN binds monovalent Cu in oxides too weakly against divalent Cu and the metal, by about 0.1 eV for each Cu atom in our test against measurement. So it makes Cu₂O unstable against CuO and Cu, though the real one is stable."], "structure": {"cell": {"a": 2.954, "c": 17.128}, "sites": [["Cu", "3a", 0, 0, 0], ["Ga", "3b", 0, 0, 0.5], ["O", "6c", 0, 0, 0.1078]], "relaxed_in": "r²SCAN+rVV10", "starting_structure": "a calculated one from the Materials Project", "before_relaxation": {"space_group": "R-3m", "cell": {"a": 2.971, "c": 17.187}, "sites": [["Cu", "3a", 0, 0, 0], ["Ga", "3b", 0, 0, 0.5], ["O", "6c", 0, 0, 0.1078]]}}, "values": {"volume_Å3_per_atom": 10.79, "density_g_per_cm3": 6.36, "formation_energy_eV_per_atom": -1.553, "cohesive_energy_eV_per_atom": 4.77, "band_gap_eV": 1.32, "least_direct_gap_eV": 2.22, "magnetic_order": "none"}, "notes_on_the_results": {"notes": ["Relaxed CuGaO₂: space group R-3m, 4 atoms in the primitive cell, 10.79 Å³ per atom, 6.36 g/cm³", "Neighbours: Cu has 2 O at 1.85 Å (180° apart). Ga has 6 O at 1.98 Å [GaO₆ octahedron, angles 84 to 96°]. O has 1 Cu at 1.85 Å and 3 Ga at 1.98 Å. The shortest Cu–Cu distance is 2.95 Å, Ga–Ga 2.95 Å and Cu–Ga 3.33 Å.", "Formation energy: −1.553 eV per atom, from fcc Cu (space group Fm-3m), α-Ga (space group Cmce) and O₂ molecules.", "Magnetism: no moments survive from a start with parallel spins.", "Band gap (r²SCAN+rVV10): 1.32 eV, indirect, from a point near k = (0.14, 0.43, 1) to Γ. The least direct gap is 2.22 eV, at Γ. Here k is in the reciprocal axes of the conventional cell."]}, "run_times": {"this_calculation": ["The learned potential PET-MAD, first guess at the structure, which DFT may not use (4 atoms): 10 s on 4 vCPUs (AMD EPYC).", "r²SCAN+rVV10 single point, 2 runs (4 atoms): 6 s (1,323 k-points) and 10 s (256 k-points, spin-polarised) on 4 vCPUs (AMD EPYC).", "r²SCAN+rVV10 relaxation (4 atoms, 256 k-points, 5 steps): 15 s on 4 vCPUs (AMD EPYC).", "r²SCAN+rVV10 single point with band energies, 2 runs (4 atoms, 256 k-points): 4 s (bands at 155 k-points) and 4 s (bands at 25 k-points) on 4 vCPUs (AMD EPYC).", "Together these used 3.3 vCPU-minutes."]}}